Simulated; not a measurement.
{"formula": "Ba2Fe2N3", "space_group": "Cmce", "property": "magnetic moments under pressure", "method": {"name": "r²SCAN, from cells of slightly less and more volume with the shape and atoms relaxed, at 0 K", "program": "dft", "known_error": "In our tests of r²SCAN on three strongly magnetic metals, the net moment's fall with pressure was within 12% of the measured one in two of them, but three times too small in YFe₂, and in 29 crystals whose d ln m/d ln V was 1 or more, another meta-GGA found no magnetic order in half, and typically differed by a factor of two in the rest."}, "notes": ["The remaining notes are on the crystal's structure and ground state.", "r²SCAN can give a metal moments that are too large, or that the real one lacks, and can choose the wrong order.", "r²SCAN puts the magnetic metals Cr, Fe and Co too low in energy beside many of their compounds, so this crystal's energy above the hull may be too high."], "caution": "Some of these results are doubtful; see the notes after them.", "values": {"log_moment_slope_with_log_volume": null, "hydrostatic_bulk_modulus_GPa": 74.9}, "structure": {"cell": {"a": 8.535, "b": 10.407, "c": 5.754}, "sites": [["Ba", "8e", 0.25, 0.1175, 0.25], ["Fe", "8f", 0, 0.1526, 0.8394], ["N", "4a", 0, 0, 0], ["N", "8f", 0, 0.2151, 0.5476]], "relaxed_in": "r²SCAN", "starting_structure": "a calculated one from the Alexandria database"}, "ground_state": {"method": "r²SCAN", "program": "dft", "energy_above_hull_meV_per_atom": 3, "magnetic_order": "antiferromagnetic"}, "notes_on_the_results": {"notes": ["With 2% less and more volume (steps of 0.02 in ln V), and the shape and atoms relaxed, in the same magnetic order, the pressure changes by +1.57 and −1.43 GPa, which is a bulk modulus of 74.9 GPa. Each 1% of volume changes a by 0.41%, b by 0.31% and c by 0.28%.", "Its elastic constants didn't settle whether the structure is mechanically stable, and these results are for it with its symmetry kept.", "The remaining notes are on the crystal's structure and ground state.", "The crystal's relaxation moved far from the starting structure.", "The crystal's relaxation began in space group P2_1/c with 14 atoms in the primitive cell, and ended within 0.03 Å of the higher symmetry of space group Cmce.", "Without a U, r²SCAN may turn an insulating nitride with moments into a metal: in our tests HSE06 opened a gap of over 0.3 eV in 12 of 40 such metals."]}, "run_times": {"this_property": ["r²SCAN relaxation in a fixed cell, 7 runs (28 atoms, 192 k-points, spin-polarised): from 59 s (2 steps) to 1.8 min (4 steps) on 16 vCPUs (AMD EPYC), summing to 10 min."]}}